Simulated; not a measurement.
{"formula": "LiLa2OsO6", "space_group": "P2_1/c", "property": "relaxed structure and formation energy", "method": {"name": "r²SCAN", "program": "dft", "known_error": "On oxides and halides in our tests, it missed measured formation enthalpies by 0.07 eV per atom and volumes by 1% on average. Its competing phases and elements may have used any of our builds. Put on one zero, their energies agreed within 0.13 meV per atom in nine of ten, but about one magnetic run in fifty ended in another state."}, "notes": ["A learned potential took the relaxation's first steps, and DFT finished it. No distortion of lower symmetry was looked for, except any that an order of spins or orbitals brings, so the crystal may be unstable against one.", "The values with spin–orbit coupling rest on a further run, with no atom moved and the spins started along c. All the others leave it out.", "The hull is built from a list of measured and predicted phases of these elements, in the same method. Most of those were relaxed by a learned potential and then loosely by DFT, which in a few left the potential's cell as it was.", "In our tests the cohesive energies of 22 transition metals missed by 0.4 eV per atom on average, and a compound carries its elements' errors in proportion.", "A label such as O1 counts that element's sites, in the structure's order.", "The formation energy is relative to bcc Li, double hcp La, hcp Os and O₂ molecules.", "Our list of phases has no other structure of this formula, so none was compared.", "Its gap is called direct or indirect in the zone of the magnetic cell, which is twice as large as the crystal's primitive cell and folds its bands.", "With spin–orbit coupling a gap in r²SCAN is usually too narrow, so it needn't be nearer the real one than the gap without.", "The magnetic orders were compared without spin–orbit coupling, which is strong on Os, and can change which is lowest.", "r²SCAN can choose the wrong magnetic order, or give one to a crystal that really has none."], "caution": "Some of these results are doubtful; see the notes after them.", "values": {"formation_energy_eV_per_atom": -2.716, "energy_above_hull_meV_per_atom": 0, "cohesive_energy_eV_per_atom": 6.18, "band_gap_eV": 1.18, "gap_is_direct": true, "least_direct_gap_eV": 1.18, "density_g_per_cm3": 7.63, "volume_Å3_per_atom": 12.43, "magnetic_order": "antiferromagnetic", "kind_of_order_is_decided_in_this_method": true, "net_moment_μB_per_formula_unit": 0.0, "formation_energy_with_spin_orbit_eV_per_atom": -2.718, "band_gap_with_spin_orbit_eV": 1.07, "dimensions_of_bonding": 3, "is_polar": false, "nearest_neighbours_Å": {"Os–O": 1.96, "Li–O": 2.09, "La–O": 2.41}, "neighbours": {"Li": "6 O (2 at 2.09, 2 at 2.12 and 2 at 2.13 Å) [LiO₆ octahedron]", "La": "8 O at 2.41 to 2.77 Å [2 more O at 3.21 to 3.27 Å]", "Os": "6 O (4 at 1.96 and 2 at 1.97 Å) [OsO₆ octahedron]", "O1": "1 Os at 1.96 Å, 1 Li at 2.12 Å and 3 La (1 at 2.44, 1 at 2.66 and 1 at 2.75 Å)", "O2": "1 Os at 1.97 Å, 1 Li at 2.13 Å and 3 La (1 at 2.44, 1 at 2.66 and 1 at 2.77 Å)", "O3": "1 Os at 1.96 Å, 1 Li at 2.09 Å and 2 La at 2.41 and 2.50 Å"}, "shortest_distances_of_other_pairs_Å": {"Li–La": 3.23, "La–Os": 3.24, "La–La": 3.9, "Li–Os": 3.94}, "lowest_mixture_of_other_formulas": [{"formula": "La3OsO7", "space_group": "Cmcm", "share_of_atoms": 0.733, "formation_energy_eV_per_atom": -2.988, "structure_is_from": "the Materials Project"}, {"formula": "Li3OsO4", "space_group": "P-1", "share_of_atoms": 0.267, "formation_energy_eV_per_atom": -1.806, "structure_is_from": "our own calculations"}], "energy_above_that_mixture_meV_per_atom": -44}, "structure": {"cell": {"a": 5.562, "b": 5.674, "c": 9.628, "beta": 125.14}, "sites": [["Li", "2a", 0, 0, 0], ["La", "4e", 0.2396, 0.0479, 0.7489], ["Os", "2d", 0.5, 0, 0.5], ["O", "4e", 0.1745, 0.1979, 0.4578], ["O", "4e", 0.2596, 0.7179, 0.455], ["O", "4e", 0.3399, 0.0208, 0.2578]], "relaxed_in": "r²SCAN", "before_relaxation": {"source": "a calculated one from the Materials Project", "space_group": "P2_1/c", "cell": {"a": 5.559, "b": 5.7, "c": 9.613, "beta": 125.11}, "sites": [["Li", "2a", 0, 0, 0], ["La", "4e", 0.2391, 0.0511, 0.7489], ["Os", "2d", 0.5, 0, 0.5], ["O", "4e", 0.1707, 0.1956, 0.4574], ["O", "4e", 0.262, 0.715, 0.4547], ["O", "4e", 0.3402, 0.0225, 0.2566]]}}, "measured": ["The measured magnetic order is antiferromagnetic, in a type I fcc pattern, at 3.5 K, by neutron diffraction, on a powder (Thompson et al., Physical Review B, 2016).", "The measured ordered moment of its Os atoms is 1.81 μB, at 3.5 K, by neutron diffraction, on a powder (Thompson et al., Physical Review B, 2016).", "The measured Weiss temperature is −154 K, from the magnetic susceptibility, on a polycrystal (Thompson et al., Physical Review B, 2016).", "A real order can be non-collinear, or repeat over a longer distance than any of the few arrangements that are calculated.", "An ordered moment that is measured by neutrons includes the orbital part, and in an antiferromagnet is lowered by zero-point fluctuations of the spins, while a calculated one is the spin within a sphere."], "notes_on_the_results": {"notes": ["Through its 6 O, Li shares faces with 2 La, edges with 4 La, and corners with 2 La and 6 Os. Through its 8 O, La shares faces with 1 Li and 1 Os, edges with 2 Li, 4 La and 2 Os, and corners with 1 Li, 6 La and 1 Os. Through its 6 O, Os shares faces with 2 La, edges with 4 La, and corners with 6 Li and 2 La.", "The relaxed crystal is itself among the listed phases, one from the Materials Project, and the Materials Project or the COD lists a sample in its space group.", "Its band edges weren't searched for again with spin–orbit coupling, so its gap with that may be too wide.", "Without a U, the gap in r²SCAN of a compound with moments on an open d shell can be several times too narrow."]}, "run_times": {"relaxation_and_ground_state": ["r²SCAN single point, 6 runs: from 13 s (20 atoms, 36 k-points, spin-polarised) to 93 s (40 atoms, 36 k-points, spin-polarised, light settings) on 4 vCPUs, summing to 3.7 min.", "r²SCAN single point, 10 runs (spin-polarised): from 8 s (20 atoms, 72 k-points, light settings) to 45 s (40 atoms, 96 k-points) on 16 vCPUs, summing to 3.1 min.", "r²SCAN relaxation (20 atoms, 72 k-points, spin-polarised, 6 steps): 95 s on 4 vCPUs (Intel Xeon Platinum 8259CL).", "r²SCAN relaxation (40 atoms, 96 k-points, spin-polarised, 5 steps): 71 s on 16 vCPUs (AMD EPYC).", "r²SCAN single point with band energies, 2 runs (40 atoms, 96 k-points, spin-polarised): 5 s (bands at 34 k-points) and 5 s (bands at 88 k-points) on one H100 GPU.", "r²SCAN single point with band energies (40 atoms, 16 k-points, bands at 10 k-points, spin-polarised): 34 s on 4 vCPUs (Intel Xeon 6975P-C).", "r²SCAN+SOC single point with band energies (40 atoms, 16 k-points, bands at 10 k-points): 16 s on one H100 GPU.", "Together these used 92 vCPU-minutes and 26 s of an H100."]}}